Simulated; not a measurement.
{"property": "energy of a planar fault", "host": "Pd", "host_structure": "fcc", "fault": "intrinsic stacking fault on (1 1 1)", "condition": "+2% of biaxial strain", "series": ["The intrinsic stacking fault on (1 1 1) in fcc Pd, by biaxial strain"], "definition": "The energy is the excess over the perfect crystal, for each unit of the fault's area. The strain lies in the fault's plane, and the crystal is free along the normal.", "method": "r²SCAN, with plane waves and PAW, in a periodic cell of 11 atoms with no vacuum, and one fault in its 24 Å. The stacking defines the structure, so none was searched for. The atoms and the cell relaxed along the normal, keeping the threefold symmetry. The plane waves faded out smoothly about a cutoff of 390 eV, with Gaussian smearing of 0.2 eV, and energies are taken to zero width. It was relaxed on 22×22×3 k-points, and its energy is on 39×39×5. r²SCAN gives the perfect crystal a moment of up to 0.39 μB an atom, though it isn't a magnet, so every run was without spin. PBEsol, RPBE and LDA repeated it as single points on r²SCAN's structures, at 360, 360 and 360 eV. The structures were scaled by 0.992 for PBEsol, 1.018 for RPBE and 0.982 for LDA, which brings the pure host to that functional's own volume. There is no spin–orbit coupling, and no vibration or temperature. Neighbours are listed out to 3.37 Å, or to 1.22 times the nearest one's distance if that is more.", "known_errors": "Against measured intrinsic faults in eight fcc metals, three of them from compilations, the median error was 7% (11 mJ/m²) in r²SCAN, 9% in PBEsol and 21% in RPBE. Other stackings weren't checked, nor any hcp metal but Co. Cells half as long again moved 14 faults' energies by 1.2 mJ/m² (0.5%) on average, and at most by 9 (2.5%). A metal's expansion is an estimate, corrected by the finer mesh's stress and a guessed stiffness, and can differ by 0.05 Å from its relaxed structure's. The effect of strain or of carriers hasn't been checked against measurements.", "fault_energy_mJ_per_m2": {"r2SCAN": 181, "PBEsol": 184, "RPBE": 140, "LDA": 202}, "agreement": "The methods agree on the sign. They span 62, or 35% of their mean size.", "at_the_fault_r2SCAN": {"energy_for_each_cell_of_the_plane_meV": 77.8, "area_of_that_cell_ang2": 6.89, "on_the_coarser_mesh_mJ_per_m2": 179, "expansion_along_the_normal_ang": 0.04, "layers_by_cubic_or_hexagonal_stacking": "ccccchhcccc", "nearest_inequivalent_atoms": [{"element": "Pd", "height_ang": -3.34, "stacking": "cubic", "neighbours_ang": "3 Pd at 2.745, 3 Pd at 2.755, 6 Pd at 2.820", "bader_charge_e": 0.0}, {"element": "Pd", "height_ang": -1.12, "stacking": "hexagonal", "neighbours_ang": "3 Pd at 2.755, 3 Pd at 2.768, 6 Pd at 2.820", "bader_charge_e": -0.01}]}, "perfect_crystal_r2SCAN": {"space_group": "Fm-3m (225)", "unstrained_cell_to_which_the_indices_refer": {"a_ang": 3.91, "b_ang": 3.91, "c_ang": 3.91, "alpha": 90.0, "beta": 90.0, "gamma": 90.0}, "bulk_modulus_at_fixed_shape_and_sites_GPa": 184, "stress_xx_yy_zz_GPa_tension_positive": [4.8, 4.8, 0.0], "atoms": [{"element": "Pd", "neighbours_ang": "6 Pd at 2.748, 6 Pd at 2.820", "bader_charge_e": 0.0}]}, "structure_r2SCAN": {"space_group": "P-3m1 (164)", "cell_ang": [[2.82, 0.0, 0.0], [1.41, 2.442, 0.0], [0.0, 0.0, 24.387]], "atoms_ang": ["Pd 0.000 0.000 -0.016", "Pd 2.820 1.628 2.198", "Pd 1.410 0.814 4.412", "Pd 0.000 0.000 6.625", "Pd 2.820 1.628 8.835", "Pd 1.410 0.814 11.058", "Pd 2.820 1.628 13.297", "Pd 1.410 0.814 15.520", "Pd 0.000 0.000 17.730", "Pd 2.820 1.628 19.943", "Pd 1.410 0.814 22.157"]}, "run_times": ["r²SCAN relaxation of the perfect crystal, in the DFT code (1 atoms): 13 s on 8 vCPUs (AMD EPYC).", "r²SCAN relaxation of a fault, with single points of it and of the perfect crystal, in the DFT code (11 atoms): 212 s on 16 vCPUs (AMD EPYC 9755).", "PBEsol search for the perfect crystal's volume, in the DFT code (1 atoms): 3 s on 8 vCPUs (AMD EPYC).", "PBEsol single points on r²SCAN's structures, in the DFT code (11 atoms): 46 s on 16 vCPUs (AMD EPYC 9755).", "RPBE search for the perfect crystal's volume, in the DFT code (1 atoms): 6 s on 8 vCPUs (AMD EPYC).", "RPBE single points on r²SCAN's structures, in the DFT code (11 atoms): 51 s on 16 vCPUs (AMD EPYC 9755).", "LDA search for the perfect crystal's volume, in the DFT code (1 atoms): 5 s on 8 vCPUs (AMD EPYC).", "LDA single points on r²SCAN's structures, in the DFT code (11 atoms): 38 s on 16 vCPUs (AMD EPYC 9755)."]}